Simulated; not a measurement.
{"material": "amorphous Al₀.₆Si₀.₄O₁.₇ on Si", "family": "amorphous insulators on silicon, germanium and other cubic channels", "design": {"channel": "Si", "host": "Al", "guest": "Si", "share": 0.4, "nitrogen": 0}, "what": "one cell of amorphous Al₀.₆Si₀.₄O₁.₇", "formula": "Al26O73Si17", "method": "Quenched from the melt with the learned potential PET-MAD, which also gave the vibrations, and relaxed with its cell in r²SCAN (our DFT code). The gap with vibrations is from one snapshot, so its difference from the gap at rest is noisy. A gap is at Γ. It passes over one filled level for every 20 anions, and up to as many empty ones that are spread over fewer than ten atoms. The optical permittivity is from r²SCAN in VASP.", "check_against_measurements": {"summary": "This method failed its check, against internal photoemission from one group on 12 channels and photoemission from seven groups on silicon. Between channels, a change in the insulator's conduction edge over the channel's valence edge was 0.68 eV off (root mean square), where 0.5 was allowed and predicting no change gives 0.70. A change of insulator was 0.69 eV off for electrons, against 0.64, and 0.87 for holes, against 0.92. Without silica, both were about twice as far off as predicting no change. Against internal photoemission, the conduction edges of insulators other than silica lay 0.5 eV too low on silicon, on average, and 0.5 eV too high on germanium. Barriers for holes were 0.7 eV too high on average, and Al₂O₃'s and HfO₂'s on silicon 0.9 to 2.3 eV too high. Nine of the alloy channels weren't compared, SiGe among them. The channel's gap, which the barrier for electrons subtracts, is unchecked, as are the density, the permittivity and the bonds.", "properties": {}}, "caveats": ["By our own rule, a cell is partly crystallised if its cations' strongest Bragg peak is over half a perfect crystal's. Glassy ones have 0.15 to 0.4 of it, and some lie between.", "The hybrid's gaps of these glasses can miss those of real films by about 2 eV either way. Silica's is 9.9 eV against a measured 8.9 (Afanas'ev and Stesmans, 2000)."], "quench_ps": 13.8, "partly_crystallised": false, "density_g_cm3": 2.282, "optical_permittivity_zz": 2.23, "gap_ev": {"r2scan": 4.429, "hse06": 5.529, "dielectric_dependent_pbe0": 8.296, "dielectric_dependent_pbe0_with_vibrations": 8.14}, "cations": {"Al": {"anions_around": 4.154, "median_bond_angstrom": 1.779}, "Si": {"anions_around": 4.0, "median_bond_angstrom": 1.617}}, "largest_force_left_ev_angstrom": 0.062, "structure_from_learned_potential": {"lattice_angstrom": [[11.975, 0.0, 0.0], [0.0, 11.975, 0.0], [0.0, 0.0, 11.975]], "sites_fractional": [["O", 0.3217, 0.9954, 0.29], ["O", 0.0865, 0.9054, 0.5977], ["O", 0.6074, 0.9937, 0.305], ["O", 0.7688, 0.8639, 0.9489], ["Al", 0.313, 0.6711, 0.1324], ["Al", 0.2817, 0.4435, 0.5825], ["Al", 0.7237, 0.6794, 0.1753], ["Al", 0.4811, 0.4907, 0.3876], ["O", 0.3299, 0.6179, 0.273], ["O", 0.1564, 0.4624, 0.2594], ["O", 0.3232, 0.9829, 0.0708], ["Al", 0.5676, 0.1164, 0.357], ["O", 0.6691, 0.0261, 0.5683], ["O", 0.071, 0.5204, 0.9607], ["Al", 0.928, 0.4805, 0.9663], ["Si", 0.0533, 0.0038, 0.0588], ["Al", 0.8485, 0.6609, 0.7763], ["O", 0.2583, 0.4123, 0.9295], ["O", 0.4177, 0.71, 0.0449], ["Al", 0.6897, 0.5469, 0.3833], ["O", 0.9296, 0.7747, 0.7534], ["Al", 0.0921, 0.4883, 0.1186], ["O", 0.8417, 0.7366, 0.1173], ["Al", 0.732, 0.2643, 0.7389], ["O", 0.3414, 0.9766, 0.8563], ["O", 0.5513, 0.8766, 0.1078], ["Al", 0.9933, 0.3121, 0.7987], ["O", 0.4664, 0.1931, 0.2783], ["O", 0.6152, 0.4315, 0.4382], ["O", 0.6534, 0.2121, 0.4205], ["O", 0.3453, 0.5339, 0.6671], ["O", 0.2748, 0.1683, 0.9544], ["O", 0.9374, 0.3441, 0.9234], ["Al", 0.6548, 0.9127, 0.2027], ["O", 0.6368, 0.6795, 0.0472], ["O", 0.5866, 0.4978, 0.9081], ["O", 0.5522, 0.3258, 0.0585], ["O", 0.6959, 0.9058, 0.7447], ["O", 0.0567, 0.2579, 0.5436], ["Al", 0.3924, 0.2866, 0.3739], ["Si", 0.7497, 0.0149, 0.6791], ["Si", 0.6842, 0.8298, 0.8515], ["O", 0.6591, 0.773, 0.2717], ["Si", 0.1607, 0.2201, 0.6517], ["O", 0.7401, 0.4513, 0.0351], ["O", 0.4856, 0.9614, 0.6734], ["O", 0.3796, 0.7654, 0.7288], ["O", 0.9913, 0.6476, 0.516], ["Si", 0.9674, 0.3564, 0.6021], ["O", 0.1726, 0.6843, 0.6422], ["Si", 0.6332, 0.3838, 0.9647], ["Al", 0.9814, 0.243, 0.1509], ["Si", 0.6037, 0.3046, 0.5036], ["O", 0.1885, 0.6798, 0.4143], ["O", 0.0414, 0.4148, 0.6979], ["O", 0.272, 0.9254, 0.4904], ["O", 0.583, 0.8335, 0.5101], ["O", 0.8801, 0.292, 0.69], ["Si", 0.3726, 0.9503, 0.4059], ["Al", 0.4609, 0.3003, 0.1668], ["O", 0.4677, 0.2915, 0.4967], ["Si", 0.8427, 0.862, 0.0647], ["O", 0.1083, 0.0585, 0.4298], ["Al", 0.4213, 0.8876, 0.7786], ["O", 0.9682, 0.9016, 0.0386], ["O", 0.065, 0.2385, 0.2767], ["O", 0.9131, 0.4358, 0.5083], ["O", 0.7366, 0.5431, 0.2416], ["Si", 0.5566, 0.9534, 0.5633], ["O", 0.1589, 0.5024, 0.5042], ["O", 0.2031, 0.0968, 0.6165], ["O", 0.4509, 0.3982, 0.2791], ["Al", 0.9673, 0.8804, 0.67], ["Al", 0.8155, 0.4373, 0.162], ["O", 0.8452, 0.5801, 0.9007], ["O", 0.9949, 0.1218, 0.0761], ["Al", 0.2924, 0.7454, 0.337], ["O", 0.6567, 0.3117, 0.6238], ["O", 0.2545, 0.3086, 0.6238], ["O", 0.5501, 0.8274, 0.8958], ["O", 0.7825, 0.9457, 0.1491], ["Al", 0.1114, 0.1997, 0.4087], ["Al", 0.5636, 0.7674, 0.3858], ["Si", 0.2045, 0.5344, 0.9377], ["Al", 0.2405, 0.2943, 0.0096], ["Al", 0.2931, 0.6543, 0.7251], ["Al", 0.2317, 0.5318, 0.3662], ["O", 0.2185, 0.5754, 0.0762], ["O", 0.4151, 0.8194, 0.3747], ["O", 0.7054, 0.6985, 0.8207], ["Si", 0.2588, 0.9439, 0.1801], ["Al", 0.6956, 0.589, 0.934], ["O", 0.8741, 0.9831, 0.6426], ["O", 0.1294, 0.9772, 0.1722], ["Si", 0.8826, 0.5684, 0.5403], ["O", 0.8583, 0.3053, 0.189], ["O", 0.3475, 0.4709, 0.4436], ["O", 0.2422, 0.6304, 0.8601], ["O", 0.0956, 0.2131, 0.7676], ["O", 0.1394, 0.9984, 0.9539], ["Al", 0.1894, 0.3157, 0.2337], ["Si", 0.5322, 0.7749, 0.0264], ["O", 0.3121, 0.2972, 0.1423], ["O", 0.2621, 0.8041, 0.2019], ["O", 0.8442, 0.5697, 0.6668], ["Si", 0.161, 0.9954, 0.5358], ["O", 0.4724, 0.0249, 0.4622], ["O", 0.6857, 0.307, 0.8698], ["Si", 0.2714, 0.0345, 0.9518], ["Si", 0.1237, 0.6339, 0.5333], ["O", 0.9437, 0.5012, 0.1189], ["O", 0.1112, 0.3324, 0.0959], ["O", 0.7413, 0.1221, 0.7541], ["O", 0.7876, 0.6122, 0.4582], ["O", 0.5543, 0.6188, 0.3816], ["O", 0.2465, 0.2664, 0.3685]]}, "structure_after_r2scan": {"lattice_angstrom": [[11.872, 0.048, 0.203], [0.048, 12.077, 0.22], [0.203, 0.22, 11.921]], "sites_fractional": [["O", 0.313, 0.9854, 0.2954], ["O", 0.1057, 0.9283, 0.6448], ["O", 0.6076, 0.9976, 0.2906], ["O", 0.7751, 0.8605, 0.9362], ["Al", 0.3085, 0.6692, 0.124], ["Al", 0.2819, 0.4567, 0.5853], ["Al", 0.7241, 0.6781, 0.1716], ["Al", 0.4795, 0.4867, 0.3817], ["O", 0.3313, 0.6138, 0.2644], ["O", 0.1531, 0.461, 0.2619], ["O", 0.3252, 0.997, 0.0756], ["Al", 0.569, 0.1132, 0.3526], ["O", 0.6759, 0.0183, 0.5541], ["O", 0.0648, 0.5151, 0.9626], ["Al", 0.9206, 0.4729, 0.9711], ["Si", 0.0534, 0.0044, 0.062], ["Al", 0.8513, 0.6588, 0.7745], ["O", 0.2614, 0.4214, 0.934], ["O", 0.4158, 0.7041, 0.0327], ["Al", 0.688, 0.5435, 0.3834], ["O", 0.932, 0.7725, 0.7542], ["Al", 0.0862, 0.4865, 0.1213], ["O", 0.8432, 0.7363, 0.1103], ["Al", 0.7306, 0.258, 0.7343], ["O", 0.3511, 0.9889, 0.8601], ["O", 0.542, 0.867, 0.1079], ["Al", 0.9903, 0.3088, 0.8042], ["O", 0.4623, 0.1899, 0.2822], ["O", 0.6135, 0.4254, 0.432], ["O", 0.6522, 0.2077, 0.4153], ["O", 0.3436, 0.5544, 0.6561], ["O", 0.2775, 0.1791, 0.9529], ["O", 0.9368, 0.3386, 0.9313], ["Al", 0.6479, 0.9095, 0.1941], ["O", 0.6368, 0.6769, 0.0449], ["O", 0.5911, 0.4919, 0.9104], ["O", 0.5551, 0.3167, 0.0593], ["O", 0.7, 0.9008, 0.7333], ["O", 0.0632, 0.2651, 0.5499], ["Al", 0.3912, 0.2828, 0.3791], ["Si", 0.7522, 0.0117, 0.6667], ["Si", 0.6873, 0.8277, 0.8447], ["O", 0.6576, 0.7705, 0.2681], ["Si", 0.1679, 0.2302, 0.6573], ["O", 0.7449, 0.4372, 0.0367], ["O", 0.4913, 0.9619, 0.6702], ["O", 0.3704, 0.7769, 0.7382], ["O", 0.9882, 0.6525, 0.5079], ["Si", 0.9692, 0.3597, 0.6064], ["O", 0.1669, 0.6986, 0.631], ["Si", 0.6395, 0.3766, 0.9649], ["Al", 0.9807, 0.2384, 0.1625], ["Si", 0.6029, 0.2982, 0.4998], ["O", 0.1878, 0.682, 0.4046], ["O", 0.0367, 0.4164, 0.7035], ["O", 0.2788, 0.9303, 0.5079], ["O", 0.5845, 0.8281, 0.5077], ["O", 0.8801, 0.29, 0.6936], ["Si", 0.372, 0.9447, 0.4096], ["Al", 0.4594, 0.2962, 0.1687], ["O", 0.4659, 0.2857, 0.5], ["Si", 0.8435, 0.861, 0.0539], ["O", 0.1079, 0.0575, 0.4507], ["Al", 0.422, 0.8943, 0.781], ["O", 0.9697, 0.906, 0.031], ["O", 0.0649, 0.233, 0.2859], ["O", 0.9166, 0.4398, 0.5107], ["O", 0.7323, 0.5409, 0.2393], ["Si", 0.561, 0.9481, 0.5574], ["O", 0.1566, 0.5098, 0.5078], ["O", 0.2228, 0.1157, 0.6142], ["O", 0.4514, 0.3936, 0.2782], ["Al", 0.9746, 0.887, 0.6832], ["Al", 0.8102, 0.4292, 0.1686], ["O", 0.8431, 0.575, 0.8998], ["O", 0.9946, 0.1201, 0.0877], ["Al", 0.2991, 0.7409, 0.3273], ["O", 0.6586, 0.3069, 0.6174], ["O", 0.257, 0.3253, 0.6372], ["O", 0.5525, 0.8293, 0.8929], ["O", 0.7749, 0.9427, 0.1328], ["Al", 0.1117, 0.1967, 0.419], ["Al", 0.5631, 0.7611, 0.3873], ["Si", 0.1975, 0.5387, 0.936], ["Al", 0.2419, 0.3005, 0.0124], ["Al", 0.2854, 0.6689, 0.7183], ["Al", 0.2288, 0.5308, 0.3639], ["O", 0.208, 0.5813, 0.0735], ["O", 0.414, 0.8146, 0.3771], ["O", 0.7052, 0.6971, 0.8177], ["Si", 0.258, 0.9426, 0.1806], ["Al", 0.6928, 0.5881, 0.9307], ["O", 0.881, 0.9831, 0.6355], ["O", 0.1253, 0.9664, 0.1746], ["Si", 0.8815, 0.5708, 0.5369], ["O", 0.856, 0.2998, 0.2034], ["O", 0.3448, 0.47, 0.4418], ["O", 0.2259, 0.6345, 0.851], ["O", 0.0959, 0.2128, 0.7718], ["O", 0.1447, 0.0084, 0.9575], ["Al", 0.1872, 0.3148, 0.2388], ["Si", 0.5304, 0.7715, 0.0226], ["O", 0.311, 0.2977, 0.1446], ["O", 0.2701, 0.8031, 0.1934], ["O", 0.8417, 0.5736, 0.6646], ["Si", 0.1732, 0.0058, 0.557], ["O", 0.4761, 0.0174, 0.4563], ["O", 0.6897, 0.3022, 0.8669], ["Si", 0.2765, 0.0465, 0.9539], ["Si", 0.1213, 0.6412, 0.5273], ["O", 0.9368, 0.4964, 0.1234], ["O", 0.1092, 0.3323, 0.1027], ["O", 0.7348, 0.1158, 0.7413], ["O", 0.7854, 0.6087, 0.4534], ["O", 0.5512, 0.6148, 0.3832], ["O", 0.2448, 0.2657, 0.3742]]}, "run_times": ["r²SCAN and HSE06 on the channel's crystal in our DFT code (8 atoms): 26 s on 16 vCPUs (Intel Xeon).", "melt, quench and vibrations of the glass with PET-MAD, 6 runs (116 atoms): 2,317 to 2,415 s each on 4 vCPUs (AMD EPYC).", "r²SCAN relaxation of the glass in our DFT code, 6 runs (116 atoms): 118 to 211 s each on 16 vCPUs (AMD EPYC, Intel Xeon).", "levels of the glass in our DFT code, once with HSE06 and twice with dielectric-dependent PBE0, 6 runs (116 atoms): 167 to 314 s each on 16 vCPUs (AMD EPYC, Intel Xeon).", "melt and quench of the insulator on the channel with PET-MAD, 10 runs (239 atoms): 591 to 939 s each on 16 vCPUs (Intel Xeon).", "r²SCAN relaxation of the stack in our DFT code, 10 runs (239 atoms): 81 to 166 s each on 16 vCPUs (AMD EPYC)."]}